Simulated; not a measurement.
{"formula": "CaPtF5", "space_group": "C2/c", "property": "band gap", "method": {"name": "HSE06, without phonons or spin–orbit coupling", "program": "dft", "known_error": "In our one test on a magnet of a 4d or 5d metal HSE06's gap was about 2 eV wider than the measured one, and in 44 magnetic insulators of 3d metals it missed by 0.7 eV on average."}, "notes": ["Excitations within a partly filled d shell can absorb light far below this gap.", "Spin–orbit coupling, which is left out, may change this gap.", "Coordinates of k are in the reciprocal axes of the conventional cell.", "The remaining notes are on the crystal's structure and ground state.", "The magnetic orders were compared without spin–orbit coupling, which is strong on Pt, and can change which is lowest.", "r²SCAN can choose the wrong magnetic order, or give one to a crystal that really has none."], "values": {"band_gap_eV": 2.97, "gap_type": "indirect", "valence_top_at": "zone-boundary point k = (0.5, 0.5, −0.5)", "conduction_bottom_at": "zone-boundary point k = (1, 0, −0.5)", "least_direct_gap_eV": 3.05, "least_direct_gap_at": "zone-boundary point k = (0.5, 0.5, −0.5)", "band_gap_with_spin_orbit_eV": null, "sizes_of_the_largest_moments_within_atomic_spheres_μB": {"Pt": 0.52}}, "structure": {"cell": {"a": 9.304, "b": 6.436, "c": 8.348, "beta": 116.82}, "sites": [["Ca", "4e", 0, 0.4642, 0.25], ["Pt", "4a", 0, 0, 0], ["F", "4e", 0, 0.1101, 0.25], ["F", "8f", 0.0039, 0.3063, 0.971], ["F", "8f", 0.2362, 0.0074, 0.62]], "relaxed_in": "r²SCAN", "starting_structure": "a guess, made by putting other elements into another crystal's structure, and relaxing or resizing it with learned potentials"}, "ground_state": {"method": "r²SCAN", "program": "dft", "energy_above_hull_meV_per_atom": 106, "band_gap_eV": 1.42, "band_gap_with_spin_orbit_eV": 1.25, "magnetic_order": "antiferromagnetic"}, "notes_on_the_results": {"notes": ["HSE06 with spin–orbit coupling isn't set up here for magnets. The change that the coupling makes in r²SCAN would leave a gap of 2.80 eV, but what it does to this partly filled shell there needn't hold in HSE06."]}, "run_times": {"this_property": ["HSE06 single point with band energies (14 atoms, 45 k-points, bands at 10 k-points, spin-polarised): 51 s on 16 vCPUs (AMD EPYC)."]}}